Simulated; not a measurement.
{"formula": "BaAgP3O9", "space_group": "P2_12_12_1", "property": "Bader charges", "method": {"name": "r²SCAN, with Bader's analysis of the density", "program": "our DFT code", "known_error": "In our tests on over 100 crystals, our DFT code's and VASP's mean charges of an element differed by 0.01 e in the median, and by about 0.3 e at most, in perchlorates, where our DFT code's match a calculation with all the electrons."}, "notes": ["Sites are numbered by element in the order of the structure's list, and are given only where an element's atoms differ by 0.05 e or more.", "A Bader charge is not an oxidation state: in a salt it's usually smaller, and in an alloy it also counts how the atoms share the space.", "Our own script averages the atoms' charges, and gives any maximum of the density on a bond between two like atoms of a non-metal or metalloid to those atoms.", "The remaining notes are on the crystal's structure and ground state.", "r²SCAN puts Cu's and Ag's filled d levels too high, so such a compound's gap is typically 0.8 to 1.5 eV too narrow, and can close."], "values": {"mean_charges_e": {"Ag": 0.76, "Ba": 1.73, "P": 3.85, "O": -1.56}, "charges_of_unlike_sites_e": {"O1": -1.54, "O2": -1.53, "O3": -1.61, "O4": -1.61, "O5": -1.6, "O6": -1.55, "O7": -1.53, "O8": -1.53, "O9": -1.55}, "mean_basin_volumes_Å3": {"Ag": 19.8, "Ba": 24.4, "P": 2.9, "O": 16.2}}, "structure": {"cell": {"a": 5.91, "b": 11.113, "c": 12.358}, "sites": [["Ag", "4a", 0.1029, 0.0166, 0.3665], ["Ba", "4a", 0.0958, 0.3904, 0.4187], ["P", "4a", 0.0896, 0.2956, 0.6854], ["P", "4a", 0.1055, 0.6537, 0.6432], ["P", "4a", 0.1113, 0.9138, 0.6317], ["O", "4a", -0.0075, 0.0627, 0.9308], ["O", "4a", 0.0139, 1.001, 0.5526], ["O", "4a", 0.0837, 0.1797, 0.763], ["O", "4a", 0.0766, 0.4021, 0.7732], ["O", "4a", 0.1062, 0.7815, 0.5806], ["O", "4a", 0.1154, 0.7979, 0.886], ["O", "4a", 0.1633, 0.0587, 0.1796], ["O", "4a", 0.1733, 0.3673, 0.1978], ["O", "4a", 0.1886, 0.6994, 0.1287]], "relaxed_in": "r²SCAN", "starting_structure": "a measured one from the Crystallography Open Database"}, "ground_state": {"method": "r²SCAN", "program": "our DFT code", "energy_above_hull_meV_per_atom": 0, "magnetic_order": "none"}, "notes_on_the_results": {"notes": ["The basins leave out 2% of the cell, where the density is under 0.001 electrons per bohr³."]}, "run_times": {"this_property": ["Our DFT code, r²SCAN single point with Bader charges (56 atoms, 60 k-points): 78 s on 16 vCPUs (AMD EPYC)."]}}